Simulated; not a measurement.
{"formula": "Mg2(PO4)(OH)", "space_group": "Pnma", "property": "orbital make-up of the electronic states", "method": {"name": "r²SCAN, with Löwdin's projections of the states", "program": "our DFT code", "known_error": "In our tests on 61 crystals, our DFT code and VASP agreed within 0.05 eV on a centre and 1 point on a share nine times in ten, but another choice of orbitals often changes a share by 10 to 60% of itself, and typically moves a centre by 0.1 eV, or by 0.3 for an early metal's d and 0.7 for a metal's p."}, "notes": ["Our DFT code projects the states on free atoms' orbitals, made orthogonal by Löwdin's method, and our own script averages over energy, so counts and shares are approximate.", "A shell's centre is the mean energy of the middle 80% of its filled states, over all its element's atoms, and its marks are the means around their 10% and 90% points. Its count includes its share of the bonds, so a formally empty shell has one too.", "What a shell has below the lowest energy that is counted, as in the 2s bands of N, O and F, is left out, so its count can be short.", "Energies are from the valence-band top, and states are counted down to −12 eV. A shell may have gaps between its marks, so its centre is a mean and needn't be a level. Weight in a distant band can pull a mark far out, and the centre too.", "The shares of the highest filled and the lowest empty state are means over any states that are degenerate with them. Those within 0.3 eV can differ, since a flatter band nearby can outweigh that state.", "The remaining notes are on the crystal's structure and ground state.", "A real form can lie above another if it is made at high pressure or temperature. DFT can also misrank two forms, as r²SCAN puts rutile above anatase, and hcp Co above bcc.", "The gap in r²SCAN is typically 20 to 30% too narrow, by our tests."], "caution": "Some of these results are doubtful; see the notes after them.", "structure": {"cell": {"a": 8.24, "b": 6.137, "c": 7.391}, "sites": [["Mg", "4a", 0, 0, 0], ["Mg", "4c", 0.177, 0.25, 0.4226], ["H", "4c", 0.4479, 0.25, 0.2348], ["P", "4c", 0.3237, 0.25, 0.8331], ["O", "4c", 0.0413, 0.25, 0.186], ["O", "4c", 0.3651, 0.25, 0.6268], ["O", "4c", 0.4803, 0.25, 0.9387], ["O", "8d", 0.2218, 0.0456, 0.8754]], "relaxed_in": "r²SCAN", "starting_structure": "a calculated one from the Materials Project"}, "values": {"filled_shells": {"H 1s": {"electrons_per_atom": 0.3, "centre_eV": -4.82, "lower_mark_eV": -5.4, "upper_mark_eV": -3.5}, "P 3p": {"electrons_per_atom": 1.0, "centre_eV": -4.79, "lower_mark_eV": -5.7, "upper_mark_eV": -2.3}, "O 2p": {"electrons_per_atom": 5.2, "centre_eV": -2.45, "lower_mark_eV": -5.7, "upper_mark_eV": -0.3}}, "shares_within_0.3_eV_of_the_valence_band_top_percent": {"O 2p": 98, "the rest": 1}, "shares_within_0.3_eV_of_the_conduction_band_bottom_percent": {"H 1s": 11, "O 2p": 4, "P 3p": 1, "the rest": 84}, "shares_of_the_highest_filled_state_percent": {"O 2p": 98, "the rest": 1}, "shares_of_the_lowest_empty_state_percent": {"H 1s": 11, "O 2p": 2, "P 3p": 1, "the rest": 86}}, "ground_state": {"method": "r²SCAN", "program": "our DFT code", "energy_above_hull_meV_per_atom": 6, "magnetic_order": "none"}, "notes_on_the_results": {"notes": ["The rest of the states lies in shells that aren't named, such as most elements' outer s, or in no orbital, as between the atoms. At the conduction-band bottom it is so large that the named shells are a poor description. Most metals' empty p shells aren't projected on, so their neighbours' counts and shares take in part of that weight.", "The remaining notes are on the crystal's structure and ground state.", "The crystal lies 6 meV per atom above another structure of this formula, one built by analogy with a form of Zn₂HPO₅, in space group Pnnm."]}, "run_times": {"this_property": ["Our DFT code, r²SCAN single point with density of states (36 atoms, 48 k-points, 504-point k-mesh for the density of states): 41 s on 16 vCPUs (AMD EPYC)."]}}